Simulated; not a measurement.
{"formula": "Rb2HAsO4·2H2O", "space_group": "P2_1/c", "property": "spin–orbit splittings at the band edges", "method": {"name": "r²SCAN with spin–orbit coupling", "program": "dft", "known_error": "In our tests on 11 semiconductors with no atom heavier than tellurium, r²SCAN's split-off energies were typically 5% under the measured ones (in Carrier and Wei, arXiv:cond-mat/0403409), while its gaps are usually too narrow, and its spin splittings have had only one test against measurement (Sakano et al., arXiv:1205.3005)."}, "notes": ["The bands, and so the gap, were made self-consistent with spin–orbit coupling, with no atom moved.", "The crystal has an inversion, which with time reversal keeps every level twofold, so no band's spins are split.", "Coordinates of k are in the reciprocal axes of the conventional cell.", "The remaining notes are on the crystal's structure and ground state.", "The gap in r²SCAN is typically 20 to 30% too narrow, by our tests."], "structure": {"cell": {"a": 7.668, "b": 13.742, "c": 7.974, "beta": 119.25}, "sites": [["Rb", "4e", 0.2411, 0.2356, 0.2519], ["Rb", "4e", 0.2461, 0.5801, 0.757], ["H", "4e", 0.1722, 0.0315, 0.8844], ["H", "4e", 0.1605, 0.0853, 0.4534], ["H", "4e", 0.2726, 0.734, 0.4981], ["H", "4e", 0.3494, 0.0832, 0.0624], ["H", "4e", 0.3374, 0.0335, 0.6272], ["As", "4e", 0.2418, 0.6408, 0.2412], ["O", "4e", 0.0679, 0.572, 0.2539], ["O", "4e", 0.1344, 0.7241, 0.0656], ["O", "4e", 0.2067, 0.0897, 0.967], ["O", "4e", 0.3018, 0.0943, 0.5517], ["O", "4e", 0.3701, 0.7045, 0.4585], ["O", "4e", 0.4219, 0.5786, 0.2264]], "relaxed_in": "r²SCAN", "starting_structure": "a measured one from the Crystallography Open Database"}, "values": {"r²SCAN_gap_without_the_coupling_eV": 4.89, "r²SCAN_gap_with_the_coupling_eV": 4.89, "valence_top_at": "near k = (0.5, 0, −0.33)", "conduction_bottom_at": "Γ", "valence_spin_splitting_meV": 0, "valence_spin_splitting_coefficient_α_eV_Å": 0, "conduction_spin_splitting_meV": 0, "conduction_spin_splitting_coefficient_α_eV_Å": 0}, "ground_state": {"method": "r²SCAN", "program": "dft", "energy_above_hull_meV_per_atom": 0, "magnetic_order": "none"}, "notes_on_the_results": {"notes": ["Without the coupling, neither edge is a threefold level that lies clear of the other bands, so no split-off energy is given."]}, "run_times": {"this_property": ["r²SCAN+SOC single point with band energies (56 atoms, 18 k-points, with a search for the band edges over many further k-points): 43 s on 16 vCPUs (AMD EPYC)."]}}